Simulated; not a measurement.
{"formula": "Rb2PtCl6", "space_group": "Fm-3m", "property": "band gap under pressure", "method": {"name": "r²SCAN+rVV10, from cells of slightly less and more volume with the shape and atoms relaxed, at 0 K", "program": "dft", "known_error": "In our tests of r²SCAN on nine mostly stiff crystals without moments, the gap's dE/d ln V was on average 1.0 eV from the measured one and its dE/dP 7 meV per GPa, though a soft crystal's error per GPa can be many times that."}, "notes": ["The slopes leave out spin–orbit coupling, which can change them.", "The remaining notes are on the crystal's structure and ground state.", "In our tests on compounds of Rh, Ir, Pd, Pt or Au with oxygen or a halogen, the gap in r²SCAN+rVV10 was typically 30 to 50% narrower than HSE06's, which may itself be too wide.", "With spin–orbit coupling a gap in r²SCAN+rVV10 is usually too narrow, so it needn't be nearer the real one than the gap without."], "structure": {"cell": {"a": 9.824}, "sites": [["Rb", "8c", 0.25, 0.25, 0.25], ["Pt", "4a", 0, 0, 0], ["Cl", "24e", 0.2374, 0, 0]], "relaxed_in": "r²SCAN+rVV10", "starting_structure": "a measured one from the Crystallography Open Database"}, "values": {"gap_slope_with_pressure_meV_per_GPa": -96.5, "gap_slope_with_log_volume_eV": 1.87, "least_direct_gap_slope_with_log_volume_eV": 1.87, "hydrostatic_bulk_modulus_GPa": 19.4}, "ground_state": {"method": "r²SCAN+rVV10", "program": "dft", "energy_above_hull_meV_per_atom": 0, "band_gap_eV": 2.03, "band_gap_with_spin_orbit_eV": 1.89, "magnetic_order": "none"}, "notes_on_the_results": {"notes": ["With 2% less and more volume (steps of 0.02 in ln V), and the shape and atoms relaxed, the pressure changes by +0.42 and −0.36 GPa, which is a bulk modulus of 19.4 GPa.", "The r²SCAN+rVV10 gap changes by −38 meV when squeezed and by +37 meV when stretched, so dE/d ln V is 1.87 eV and dE/dP is −96.5 meV per GPa.", "The gap stays direct, so the least direct gap has nearly the same slope."]}, "run_times": {"this_property": ["r²SCAN+rVV10 relaxation in a fixed cell, 3 runs (9 atoms, 6×6×6 k-mesh): from 6 s (2 steps) to 9 s (3 steps) on 16 vCPUs (AMD EPYC), summing to 23 s.", "r²SCAN+rVV10 single point with band energies, 3 runs (9 atoms, 4×4×4 k-mesh, bands at 22 k-points): 9 to 10 s each on 4 vCPUs (AMD EPYC), summing to 29 s.", "Together these used 8.1 vCPU-minutes."]}}